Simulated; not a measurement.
{"formula": "La4SnSbN", "space_group": "Cmcm", "property": "barrier to an atom's migration", "of": {"atom": "N", "mechanism": "interstitial", "path": "the easiest"}, "method": {"name": "a search for hops in the learned potential PET-OMat, which gave no path to be calculated in r²SCAN+rVV10", "program": "UPET 0.3.1 and ASE 3.30", "known_error": "For self-interstitials in our tests, plain r²SCAN was within 0.06 eV of the measured barrier in four pure metals, and 0.8 eV above it in platinum."}, "notes": ["Within one search, any second potential only recalculates the energies, with no atom moved, and its figures aren't given here.", "The values leave out spin–orbit coupling.", "The remaining notes are on the crystal's structure and ground state.", "r²SCAN+rVV10 can give a metal moments that are too large, or that the real one lacks, and can choose the wrong order."], "structure": {"cell": {"a": 6.884, "b": 17.501, "c": 6.898}, "sites": [["La", "4c", 0, 0.0758, 0.25], ["La", "4c", 0, 0.4176, 0.25], ["La", "8d", 0.25, 0.25, 0], ["Sn", "4c", 0, 0.6094, 0.25], ["Sb", "4c", 0, 0.8889, 0.25], ["N", "4c", 0, 0.2756, 0.25]], "relaxed_in": "r²SCAN+rVV10", "starting_structure": "a calculated one from the Alexandria database"}, "values": {"barrier_eV": null}, "ground_state": {"method": "r²SCAN+rVV10", "program": "dft", "energy_above_hull_meV_per_atom": 68, "magnetic_order": "ferromagnetic"}, "notes_on_the_results": {"notes": ["No barrier is given, since in the learned potential PET-OMat the atoms round the interstitial rearrange too far for it to be followed from site to site, which can be a sign that the crystal itself is unstable. That rests on structures that the potential relaxed and DFT didn't."]}, "run_times": {"this_property": ["The learned potential PET-OMat, relaxations and nudged elastic bands for an interstitial's hops, unfinished (57 atoms): 2.0 min on 16 vCPUs (AMD EPYC)."]}}